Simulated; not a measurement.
{"formula": "Ag2MgSnS4", "space_group": "I-4", "property": "core-level shift in X-ray photoemission", "of": {"line": "Ag 3d", "reference": "silver, in space group 225"}, "method": {"name": "r²SCAN without spin–orbit coupling, with a core electron taken out of one atom in a supercell of 64 atoms, and the valence electrons relaxed (ΔSCF). Our own script subtracts the reference crystal's result", "program": "VASP 6.6.1, with our DFT code and pydefect 0.10.1 for a charged supercell's images", "known_error": "In our tests on 31 lines of mostly covalent crystals with a gap and no oxygen or halogen, it missed the measured shifts by 0.3 eV on average, usually too high, and by about 0.9 in diamond, AlN and ZnS, while in ionic oxides most shifts were about 1 eV too high."}, "notes": ["The hole leaves the supercell charged. The screening part includes a correction of +0.31 eV for its periodic images, with the electrons' permittivity of 5.8 to 5.9 that our DFT code gives in r²SCAN.", "Counted from the valence band's top, as the known error's measurements of such crystals are too, a shift tells as much of that top as of the atom's charge. Counted from the Fermi level, as most spectra are, the line would lie higher by up to that top's real distance from the conduction band. The top is r²SCAN's, whose error differs between kinds of state, so a small shift between two crystals with unlike tops may be the functional's.", "The sites of Ag are numbered as the structure lists them, and a value without a site is the mean over its atoms.", "A positive shift is a higher binding energy than the reference's. The initial-state part is from the level's depth in the ground state, and the screening part is positive where the hole is screened less well than in the reference. Satellites, vibrations and surfaces are left out.", "The level's depth is from the crystal's own cell, and the screening part from two runs of the supercell with the same settings, with the hole and without. There the hole's atom is a species of its own, and the others may have softer PAW files.", "The reference was calculated at its measured structure.", "The remaining notes are on the crystal's structure and ground state.", "r²SCAN puts Cu's and Ag's filled d levels too high, so such a compound's gap is typically 0.6 to 1.1 eV too narrow, and can close."], "structure": {"cell": {"a": 5.84, "c": 11.214}, "sites": [["Ag", "2a", 0, 0, 0], ["Ag", "2c", 0, 0.5, 0.25], ["Mg", "2b", 0, 0, 0.5], ["Sn", "2d", 0, 0.5, 0.75], ["S", "8g", 0.2306, 0.254, 0.6254]], "relaxed_in": "r²SCAN", "starting_structure": "a calculated one from the Alexandria database"}, "values": {"binding_energy_from_the_valence_band_top_eV": 367.14, "binding_energy_shift_eV": -1.16, "initial_state_part_eV": -2.15, "screening_part_eV": 0.99, "binding_energy_from_the_valence_band_top_by_site_eV": {"Ag1": 367.12, "Ag2": 367.16}, "binding_energy_shift_by_site_eV": {"Ag1": -1.18, "Ag2": -1.14}, "initial_state_part_by_site_eV": {"Ag1": -2.15, "Ag2": -2.14}, "screening_part_by_site_eV": {"Ag1": 0.98, "Ag2": 1.0}, "counted_from": "the valence band's top", "reference_counted_from": "the Fermi level"}, "ground_state": {"method": "r²SCAN", "program": "our DFT code", "energy_above_hull_meV_per_atom": 5, "magnetic_order": "none"}, "run_times": {"this_property": ["Our DFT code, r²SCAN DFPT permittivity and Born charges with their ground state (8 atoms, 5×5×5 k-mesh, 7×7×7 k-mesh for the density and further k-points of its own for the field's response): 25 s on 16 vCPUs (AMD EPYC).", "pydefect, image-charge correction: 2 s on 4 vCPUs (Intel Xeon).", "Its runs, timed or not, include those on its reference."]}}